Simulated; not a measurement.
{"material": "amorphous SiO₂/largely crystalline HfO₂ with an oxide layer of 50% Mg and 50% Nb", "family": "dipole layers between amorphous silica and largely crystalline hafnia", "design": {"dopant": "Nb", "codopant": "Mg", "share": 50}, "added_cations_1e14_per_cm2": {"Mg": 3.63, "Nb": 3.63}, "method": "Learned potentials made this structure. NEP89 quenched the two films, and PET-MAD relaxed them, and then, with every mass set to 25 u, melted the middle of the stack at 5000 K, held it at 3200 K for 4.5 ps, cooled it to 1400 K in 9 ps and then to 100 K, and relaxed it. r²SCAN at 500 eV (PAW, Γ point, dipole correction) then relaxed it for up to 12 steps, towards 0.12 eV/Å. Atoms tagged 0 stayed where the potentials put them, and those tagged 2 moved as one body. The undoped stacks' and crystalline oxides' values were calculated beforehand in the DFT code, with the same PAW files. A threshold shift is the vacuum step of a blank, which is the same stack with a layer of HfO₂, less this stack's.", "check_against_measurements": "This method missed its check: for six elements, differences between mean shifts were 0.32 V off, where 0.25 was allowed and predicting no change gives 0.44. That supports a large change's direction, and not its size. The other quantities are unchecked. No measured shift was compared for Nb.", "limits": "There is no silicon channel, gate metal or fixed charge, and the layer was put at the interface by hand. The potentials have no explicit long-range electrostatics. PET-MAD's energies favour large dipoles more than r²SCAN's do, so it probably exaggerates differences between layers. The slab's free faces can set its gap. The melt's height is fixed by an assumed volume for each oxide, which the added thickness mostly repeats.", "note": "This is one small glass. Its step scatters from glass to glass by 0.6 to 1.2 V, depending on the layer, so only the mean of many is a prediction. A state's shares are as the DFT code divides it among the atoms, and another division would give other shares.", "zero_of_the_shifts": "The blank only adds HfO₂ to HfO₂, which should shift nothing, yet its vacuum step lies 0.26 ± 0.05 V from that of the stack with no layer, for an unknown cause. So the zero of these shifts is unsure by about that much, and those from the blank were mostly more negative than the measured ones. This layer's mean shift is negative from the blank and positive from the stack with no layer, so the calculation doesn't show which way it moves a threshold.", "threshold_shift_of_all_cells_V": {"mean": -0.062, "standard_error": 0.082, "cells": 128, "mean_from_the_stack_with_no_layer": 0.203}, "r2SCAN": {"vacuum_step_hafnia_less_silica_eV": -1.84, "slab_gap_eV": 3.164, "highest_filled_state_shares": {"O": 0.94, "Si": 0.05, "Hf": 0.0, "Nb": 0.0, "Mg": 0.01}, "lowest_empty_state_shares": {"O": 0.33, "Si": 0.01, "Hf": 0.03, "Nb": 0.63, "Mg": 0.0}, "threshold_shift_V": 0.018, "largest_force_left_eV_per_angstrom": 0.087, "dopants": {"Mg": {"effective_coordination_number": 3.85, "oxygen_bond_angstrom": 2.002, "share_of_its_oxygens_on_Si": 0.33, "share_of_its_oxygens_on_Hf": 0.47}, "Nb": {"effective_coordination_number": 4.27, "oxygen_bond_angstrom": 1.897, "share_of_its_oxygens_on_Si": 0.19, "share_of_its_oxygens_on_Hf": 0.5}}, "Si_O_Si_bridges": 44, "oxygens_on_one_Si": 8, "O_O_bonds": 0}, "structure_from_the_learned_potentials": {"cell_angstrom": [10.5, 10.5, 29.0], "elements": "O O Si O O O O O O Si Si Si Si O O Si O Si O O O Si Si O O Si O O Si O O O O Si O Si Si O O Si O O O O O O O O Si O O O Si O O O O Si Si Si Si O Si Si O O O O O Si O O Hf O O Hf O Hf Hf O O O Hf Hf O O Hf O Hf O Hf O O O Hf O Hf O O O O O Hf O O O O O O O O O O O O O O O O Hf O O Hf Hf O O O Hf O O Hf Hf O O O Hf O O Hf Hf O Hf Hf Hf O O Nb Mg Nb O O O Mg O Mg O O Nb O O O Nb O Mg O O", "tags": "1100100101001000111011101110101010011110011010010110010101100001001110102121212121212111222222121111122122221112111121111112112222112222122121221111111111111111111111", "positions_angstrom": [[1.075, 0.504, 12.268], [4.36, 8.534, 9.948], [0.344, 5.976, 6.255], [9.718, 9.804, 5.443], [3.133, 4.123, 9.996], [4.152, 6.838, 7.942], [7.251, 0.693, 5.328], [8.083, 4.107, 11.324], [0.529, 8.757, 7.562], [7.077, 10.197, 11.415], [0.458, 9.596, 8.934], [3.5, 6.407, 6.514], [5.342, 6.042, 12.401], [6.832, 5.11, 6.805], [0.654, 3.058, 7.986], [5.507, 4.121, 6.673], [6.94, 10.36, 9.786], [9.399, 8.261, 11.155], [7.828, 5.638, 9.142], [6.113, 8.684, 7.947], [2.947, 1.942, 8.727], [4.074, 3.033, 9.189], [7.942, 5.569, 10.768], [4.323, 5.068, 6.058], [0.27, 8.526, 12.024], [1.484, 9.55, 11.654], [10.165, 7.345, 16.36], [5.189, 3.599, 8.181], [1.306, 2.016, 9.004], [5.562, 2.706, 5.801], [6.517, 6.17, 11.329], [8.28, 10.356, 7.531], [8.088, 8.959, 11.77], [6.818, 10.139, 8.214], [4.544, 0.043, 5.411], [1.19, 2.1, 12.101], [2.798, 3.589, 16.023], [5.589, 9.744, 11.932], [9.657, 8.976, 9.702], [5.759, 1.071, 5.964], [3.595, 9.379, 7.562], [4.475, 7.366, 12.32], [4.874, 2.65, 10.639], [9.48, 6.137, 7.184], [2.702, 2.712, 12.345], [8.721, 3.647, 7.535], [3.735, 7.748, 5.552], [1.647, 9.458, 10.032], [0.486, 8.895, 5.928], [0.264, 2.792, 13.252], [9.13, 6.658, 11.142], [1.92, 6.02, 6.732], [4.563, 8.34, 8.366], [1.544, 0.695, 18.143], [1.916, 9.595, 5.483], [4.279, 4.842, 12.212], [0.292, 7.362, 5.358], [4.377, 8.768, 11.554], [3.717, 3.591, 11.448], [8.717, 0.44, 6.059], [3.476, 9.358, 5.933], [0.119, 4.393, 5.776], [10.071, 3.192, 6.77], [0.14, 3.364, 14.768], [9.642, 1.796, 6.058], [0.574, 0.648, 8.558], [2.985, 9.329, 12.165], [0.893, 2.404, 10.53], [10.462, 2.286, 15.942], [8.234, 5.179, 7.672], [8.612, 5.488, 18.067], [5.866, 0.78, 7.561], [6.772, 5.865, 22.146], [6.869, 3.073, 19.757], [5.024, 6.979, 21.855], [6.784, 6.813, 18.404], [6.771, 4.492, 23.618], [5.033, 4.182, 19.584], [1.525, 3.202, 23.246], [3.289, 8.38, 19.716], [3.274, 4.492, 23.617], [6.756, 0.397, 19.914], [8.524, 8.452, 23.242], [3.369, 1.662, 18.249], [1.526, 9.707, 21.659], [3.362, 0.372, 19.932], [8.692, 4.102, 19.539], [3.336, 2.047, 15.869], [3.272, 5.865, 22.143], [3.273, 9.742, 23.618], [10.273, 0.619, 22.142], [10.273, 4.495, 23.619], [3.274, 2.052, 23.672], [6.774, 7.301, 23.671], [1.498, 9.637, 19.546], [1.525, 4.456, 21.662], [10.238, 6.893, 18.344], [8.487, 2.86, 17.828], [5.819, 5.751, 13.926], [0.009, 3.01, 19.207], [3.3, 6.542, 16.327], [8.522, 4.457, 21.663], [8.524, 3.201, 23.245], [6.701, 8.337, 19.847], [10.274, 2.053, 23.67], [3.272, 7.301, 23.668], [5.024, 1.73, 21.855], [10.274, 7.304, 23.67], [10.212, 0.337, 19.947], [5.073, 0.282, 17.826], [10.257, 5.494, 20.046], [8.522, 9.706, 21.658], [1.458, 5.784, 18.196], [10.312, 8.352, 19.75], [4.975, 5.618, 18.148], [5.074, 2.799, 18.062], [8.523, 6.981, 21.854], [3.289, 5.578, 20.011], [6.749, 2.715, 16.018], [6.816, 1.722, 18.239], [1.561, 8.28, 17.909], [6.798, 5.574, 20.0], [10.162, 1.453, 17.722], [6.773, 0.616, 22.145], [7.016, 9.4, 16.054], [3.252, 3.01, 19.816], [10.273, 9.745, 23.611], [1.524, 8.452, 23.242], [5.023, 9.703, 21.661], [1.525, 1.733, 21.855], [8.508, 9.514, 19.586], [1.591, 4.254, 19.519], [5.024, 4.454, 21.66], [6.774, 2.051, 23.671], [6.774, 9.742, 23.617], [5.024, 8.449, 23.244], [5.107, 8.139, 17.808], [8.523, 1.732, 21.854], [3.273, 0.616, 22.146], [3.253, 6.858, 18.331], [1.523, 6.981, 21.853], [5.033, 9.471, 19.521], [10.272, 5.867, 22.146], [5.024, 3.2, 23.244], [4.229, 4.253, 15.524], [9.602, 4.594, 14.985], [1.43, 8.862, 15.984], [6.857, 2.731, 11.749], [5.246, 2.376, 14.986], [5.011, 7.959, 15.002], [5.612, 2.839, 13.325], [7.558, 1.04, 12.053], [0.418, 6.159, 15.018], [1.395, 7.799, 14.533], [8.855, 8.994, 16.396], [2.335, 3.474, 17.576], [8.471, 0.292, 17.93], [5.053, 6.161, 15.616], [5.226, 0.497, 14.867], [6.767, 6.034, 16.41], [8.424, 8.071, 18.1], [5.217, 9.501, 16.031], [3.106, 9.639, 16.103], [8.09, 4.349, 16.316], [10.49, 10.077, 16.229], [1.593, 4.191, 15.086]]}, "structure_after_r2SCAN": {"cell_angstrom": [10.5, 10.5, 29.0], "elements": "O O Si O O O O O O Si Si Si Si O O Si O Si O O O Si Si O O Si O O Si O O O O Si O Si Si O O Si O O O O O O O O Si O O O Si O O O O Si Si Si Si O Si Si O O O O O Si O O Hf O O Hf O Hf Hf O O O Hf Hf O O Hf O Hf O Hf O O O Hf O Hf O O O O O Hf O O O O O O O O O O O O O O O O Hf O O Hf Hf O O O Hf O O Hf Hf O O O Hf O O Hf Hf O Hf Hf Hf O O Nb Mg Nb O O O Mg O Mg O O Nb O O O Nb O Mg O O", "tags": "1100100101001000111011101110101010011110011010010110010101100001001110102121212121212111222222121111122122221112111121111112112222112222122121221111111111111111111111", "positions_angstrom": [[1.182, 0.509, 12.27], [4.388, 8.498, 9.957], [0.344, 5.976, 6.255], [9.718, 9.804, 5.443], [3.255, 4.168, 10.069], [4.152, 6.838, 7.942], [7.251, 0.693, 5.328], [8.282, 4.107, 11.267], [0.529, 8.757, 7.562], [7.103, 10.174, 11.406], [0.458, 9.596, 8.934], [3.5, 6.407, 6.514], [5.49, 6.038, 12.414], [6.832, 5.11, 6.805], [0.654, 3.058, 7.986], [5.507, 4.121, 6.673], [6.945, 10.356, 9.784], [9.42, 8.268, 11.159], [7.851, 5.657, 9.13], [6.113, 8.684, 7.947], [2.968, 1.982, 8.763], [4.12, 3.046, 9.224], [8.043, 5.563, 10.736], [4.323, 5.068, 6.058], [0.279, 8.563, 12.053], [1.526, 9.542, 11.648], [10.938, 7.463, 16.362], [5.189, 3.599, 8.181], [1.32, 2.018, 9.002], [5.562, 2.706, 5.801], [6.585, 6.103, 11.269], [8.28, 10.356, 7.531], [8.075, 8.903, 11.763], [6.818, 10.139, 8.214], [4.544, 0.043, 5.411], [1.376, 2.094, 12.09], [3.421, 3.664, 16.015], [5.607, 9.762, 11.932], [9.662, 9.006, 9.72], [5.759, 1.071, 5.964], [3.595, 9.379, 7.562], [4.603, 7.354, 12.356], [5.012, 2.678, 10.631], [9.48, 6.137, 7.184], [2.914, 2.623, 12.303], [8.721, 3.647, 7.535], [3.735, 7.748, 5.552], [1.654, 9.444, 10.026], [0.486, 8.895, 5.928], [0.59, 2.866, 13.292], [9.206, 6.666, 11.111], [1.92, 6.02, 6.732], [4.563, 8.34, 8.366], [2.268, 0.837, 18.16], [1.916, 9.595, 5.483], [4.426, 4.812, 12.342], [0.292, 7.362, 5.358], [4.43, 8.74, 11.558], [3.885, 3.607, 11.483], [8.717, 0.44, 6.059], [3.476, 9.358, 5.933], [0.119, 4.393, 5.776], [10.071, 3.192, 6.77], [0.731, 3.473, 14.788], [9.642, 1.796, 6.058], [0.574, 0.648, 8.558], [3.019, 9.264, 12.139], [0.978, 2.412, 10.547], [11.122, 2.409, 15.975], [8.234, 5.179, 7.672], [9.312, 5.643, 18.039], [5.866, 0.78, 7.561], [7.509, 6.004, 22.132], [7.578, 3.228, 19.75], [5.76, 7.117, 21.841], [7.511, 6.971, 18.361], [7.507, 4.631, 23.604], [5.746, 4.336, 19.558], [2.261, 3.34, 23.232], [4.019, 8.532, 19.738], [4.011, 4.631, 23.603], [7.482, 0.546, 19.912], [9.26, 8.59, 23.228], [4.084, 1.794, 18.237], [2.262, 9.846, 21.646], [4.103, 0.524, 19.927], [9.395, 4.267, 19.522], [4.005, 2.136, 15.894], [4.008, 6.004, 22.13], [4.009, 9.881, 23.604], [11.01, 0.757, 22.128], [11.01, 4.634, 23.605], [4.01, 2.19, 23.659], [7.51, 7.44, 23.657], [2.229, 9.781, 19.54], [2.261, 4.595, 21.649], [10.976, 7.042, 18.358], [9.198, 3.01, 17.837], [6.158, 5.836, 13.877], [0.708, 3.166, 19.237], [3.944, 6.77, 16.324], [9.258, 4.595, 21.65], [9.26, 3.34, 23.232], [7.436, 8.482, 19.813], [11.01, 2.192, 23.656], [4.009, 7.44, 23.655], [5.76, 1.869, 21.842], [11.01, 7.443, 23.656], [10.934, 0.49, 19.933], [5.794, 0.428, 17.827], [10.972, 5.65, 20.031], [9.258, 9.845, 21.644], [2.195, 5.919, 18.199], [11.034, 8.504, 19.765], [5.679, 5.766, 18.107], [5.787, 2.948, 18.046], [9.259, 7.12, 21.841], [4.023, 5.722, 20.005], [7.452, 2.94, 15.99], [7.535, 1.88, 18.236], [2.272, 8.413, 17.949], [7.517, 5.734, 19.968], [10.875, 1.601, 17.771], [7.509, 0.754, 22.132], [7.719, 9.496, 16.119], [3.97, 3.163, 19.79], [11.009, 9.883, 23.598], [2.261, 8.59, 23.228], [5.759, 9.842, 21.647], [2.261, 1.872, 21.842], [9.234, 9.656, 19.568], [2.308, 4.389, 19.507], [5.761, 4.593, 21.647], [7.51, 2.19, 23.658], [7.51, 9.881, 23.603], [5.76, 8.588, 23.231], [5.804, 8.281, 17.818], [9.259, 1.871, 21.841], [4.009, 0.755, 22.133], [3.967, 7.025, 18.355], [2.259, 7.12, 21.84], [5.765, 9.621, 19.513], [11.009, 6.006, 22.133], [5.761, 3.339, 23.23], [4.844, 4.38, 15.614], [10.276, 4.762, 15.029], [2.145, 8.946, 15.979], [7.075, 2.711, 11.638], [5.906, 2.548, 15.031], [5.734, 8.109, 14.984], [6.076, 2.986, 13.343], [7.656, 0.993, 12.029], [1.099, 6.293, 14.959], [2.042, 7.959, 14.471], [9.579, 9.122, 16.356], [2.957, 3.572, 17.567], [9.192, 0.444, 17.93], [5.67, 6.318, 15.626], [5.97, 0.667, 14.931], [7.435, 6.208, 16.343], [9.178, 8.212, 18.088], [5.923, 9.642, 16.037], [3.824, 9.724, 16.133], [8.75, 4.537, 16.311], [11.239, 10.181, 16.25], [2.243, 4.22, 15.01]]}, "run_times": ["melt and quench of 2 cells with the learned potential PET-MAD, 64 runs (166 atoms): 3,460 to 5,289 s each on 4 vCPUs (AMD EPYC).", "r²SCAN relaxation, 128 runs (166 atoms): 103 to 1,461 s each on 16 vCPUs (AMD EPYC, Intel Xeon).", "HSE06 single point, 4 runs (166 atoms): 423 to 511 s each on 16 vCPUs (AMD EPYC)."]}